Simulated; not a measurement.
{"formula": "Cr4GaC2S", "space_group": "P-6m2", "property": "relaxed structure and formation energy", "method": {"name": "r²SCAN", "program": "dft", "known_error": "On magnetic metals in our tests, it missed measured formation enthalpies by 0.08 eV per atom and volumes by 2% on average. Its competing phases and elements may have used any of our builds. Put on one zero, their energies agreed within 0.13 meV per atom in nine of ten, but about one magnetic run in fifty ended in another state."}, "notes": ["A learned potential took the relaxation's first steps, and DFT finished it. No distortion of lower symmetry was looked for, except any that an order of spins or orbitals brings, so the crystal may be unstable against one.", "The hull is built from a list of measured and predicted phases of these elements, in the same method. Most of those were relaxed by a learned potential and then loosely by DFT, which in a few left the potential's cell as it was.", "In our tests the cohesive energies of 22 transition metals missed by 0.4 eV per atom on average, and a compound carries its elements' errors in proportion.", "The states at the Fermi level are averaged over about 0.1 eV.", "A label such as Cr1 counts that element's sites, in the structure's order.", "Our list of phases has no other structure of this formula, so none was compared.", "r²SCAN can give a metal moments that are too large, or that the real one lacks, and can choose the wrong order."], "values": {"formation_energy_eV_per_atom": -0.256, "energy_above_hull_meV_per_atom": 21, "cohesive_energy_eV_per_atom": 4.63, "band_gap_eV": 0.0, "states_at_fermi_level_per_eV_per_atom": 0.24, "unenhanced_sommerfeld_coefficient_mJ_per_K2_per_mol_of_atoms": 0.57, "density_g_per_cm3": 5.89, "volume_Å3_per_atom": 11.76, "magnetic_order": "antiferromagnetic", "kind_of_order_is_decided_in_this_method": true, "net_moment_μB_per_formula_unit": 0.0, "dimensions_of_bonding": 3, "is_polar": false, "nearest_neighbours_Å": {"Cr–C": 2.02, "Cr–S": 2.42, "Cr–Ga": 2.72}, "neighbours": {"Cr1": "3 C at 2.07 Å, 3 S at 2.42 Å and 9 Cr (3 at 2.70 and 6 at 3.07 Å) [CrC₃S₃ octahedron, angles 79 to 96°]", "Cr2": "3 C at 2.02 Å, 9 Cr (3 at 2.70 and 6 at 3.07 Å) and 3 Ga at 2.72 Å", "Ga": "6 Cr at 2.72 Å and 6 Ga at 3.07 Å", "C": "6 Cr (3 at 2.02 and 3 at 2.07 Å)", "S": "6 Cr at 2.42 Å"}, "lowest_mixture_of_other_formulas": [{"formula": "Cr2GaC", "space_group": "P6_3/mmc", "share_of_atoms": 0.5, "formation_energy_eV_per_atom": -0.105, "structure_is_from": "the Materials Project"}, {"formula": "Cr3C2", "space_group": "Pnma", "share_of_atoms": 0.243, "formation_energy_eV_per_atom": -0.004, "structure_is_from": "the Materials Project"}, {"formula": "Cr5S6", "space_group": "P-31c", "share_of_atoms": 0.229, "formation_energy_eV_per_atom": -0.976, "structure_is_from": "the Materials Project"}, {"formula": "C", "share_of_atoms": 0.028}], "energy_above_that_mixture_meV_per_atom": 21}, "structure": {"cell": {"a": 3.074, "c": 11.497}, "sites": [["Cr", "2g", 0, 0, 0.3564], ["Cr", "2h", "1/3", "2/3", 0.1794], ["Ga", "1a", 0, 0, 0], ["C", "2i", "2/3", "1/3", 0.2636], ["S", "1d", "1/3", "2/3", 0.5]], "relaxed_in": "r²SCAN", "before_relaxation": {"source": "a calculated one from the Open Quantum Materials Database", "space_group": "P-6m2", "cell": {"a": 3.045, "c": 11.379}, "sites": [["Cr", "2g", 0, 0, 0.353], ["Cr", "2h", "1/3", "2/3", 0.1815], ["Ga", "1a", 0, 0, 0], ["C", "2i", "2/3", "1/3", 0.2617], ["S", "1d", "1/3", "2/3", 0.5]]}}, "notes_on_the_results": {"notes": ["Through its 3 C and 3 S, Cr1 shares a face with 1 Cr, edges with 9 Cr, and corners with 9 Cr (Cr–C/S–Cr 137 to 178°). Through its 3 C, Cr2 shares edges with 3 Cr, and corners with 9 Cr (Cr–C–Cr 99 to 178°). That count leaves out Ga.", "The formation energy is relative to antiferromagnetic bcc Cr, α-Ga, graphite and orthorhombic S₈.", "It has no gap, as the valence and conduction bands overlap, by at least 0.61 eV."]}, "run_times": {"relaxation_and_ground_state": ["The learned potential PET-OMat, first guess at the structure, which DFT may not use (8 atoms): 10 s on 4 vCPUs (AMD EPYC).", "r²SCAN single point (8 atoms, 128 k-points, spin-polarised): 3.2 min on 4 vCPUs (Intel Xeon).", "r²SCAN relaxation, 6 runs (spin-polarised): from 13 s (8 atoms, 588 k-points, 7 steps) to 30 s (16 atoms, 192 k-points, 10 steps) on 16 vCPUs (AMD EPYC), summing to 1.8 min.", "r²SCAN single point, 18 runs: from 8 s (8 atoms, 676 k-points, light settings) to 41 s (8 atoms, 1,536 k-points, spin-polarised) on 4 vCPUs, summing to 6.4 min.", "r²SCAN single point, 10 runs (16 atoms, spin-polarised): from 10 s to 26 s (both of those: 392 k-points, light settings) on 16 vCPUs, summing to 2.9 min.", "r²SCAN single point with band energies, 4 runs (16 atoms, 768 k-points, spin-polarised): from 17 s (bands at 116 k-points) to 61 s (bands at 346 k-points) on 16 vCPUs (AMD EPYC), summing to 2.0 min.", "Together these used 2.4 vCPU-hours."]}}